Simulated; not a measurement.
{"formula": "Hf3ZrO8", "space_group": "P1", "property": "point defect", "of": {"defect": "Nb on Hf's site", "site": ["Hf", "1a", 0, 0.5007, 0.4353]}, "method": {"name": "HSE06 supercell at one k-point, with the atoms held where r²SCAN left them after a search in PBEsol, and corrected for its size", "program": "VASP 6.6.1, with our DFT code for the band gap and the permittivities, and pydefect 0.10.1 for the correction", "known_error": "Twenty donors' levels were 0.13 eV from measured ones on average, but the eight deeper than 0.1 eV were 0.3 off and the worst 1.2."}, "notes": ["Where Nb has a partly filled d or f shell, its levels are less sure, since its structures and spins are r²SCAN's, and a hybrid too can misplace such a shell.", "Each charge's spin was chosen in PBEsol, at a k-point that splits degenerate levels, so a higher one may be the true one. Only the nearest neighbours are listed, so longer bonds may be left out.", "The remaining notes are on the crystal's structure and ground state.", "The gap in r²SCAN is typically 20 to 30% too narrow, by our tests."], "caution": "Some of these results are doubtful; see the notes after them.", "values": {"host_band_gap_eV": 5.78, "stable_charges": [1, 0, -1], "transition_levels": [{"charges": "+1/0", "above_valence_band_eV": 3.6, "below_conduction_band_eV": 2.19}, {"charges": "0/-1", "above_valence_band_eV": 4.21, "below_conduction_band_eV": 1.57}]}, "structure": {"cell": {"a": 5.041, "b": 5.069, "c": 5.256, "alpha": 90.09, "beta": 90.01, "gamma": 90.15}, "sites": [["Hf", "1a", 0, 0, 0], ["Hf", "1a", 0, 0.5007, 0.4353], ["Hf", "1a", 0.5346, 0.5004, 0.9356], ["Zr", "1a", 0.5329, 0.0008, 0.4989], ["O", "1a", 0.1954, 0.1417, 0.3358], ["O", "1a", 0.2008, 0.6429, 0.1035], ["O", "1a", 0.3369, 0.1406, 0.8374], ["O", "1a", 0.3373, 0.6371, 0.6027], ["O", "1a", 0.7301, 0.2514, 0.1981], ["O", "1a", 0.7312, 0.7498, 0.2353], ["O", "1a", 0.8069, 0.2504, 0.7001], ["O", "1a", 0.8076, 0.7491, 0.7367]], "relaxed_in": "r²SCAN", "starting_structure": "an ordered model of a disordered alloy, made by putting other elements into a structure from the Materials Project or the Crystallography Open Database and relaxing it with the learned potential PET-OMat"}, "ground_state": {"method": "r²SCAN", "program": "our DFT code", "energy_above_hull_meV_per_atom": 20, "magnetic_order": "none"}, "repeats": [{"of": "the study of a defect in HSE06", "report": ["Our DFT code repeated one HSE06 run for each charge that counts, on the structure that was picked from VASP's runs, with its own PAW files. Counting from the valence-band top, it has (+1/0) at 3.83 eV (3.60 eV); (0/−1) at 4.40 eV (4.21 eV). VASP's values are in brackets. The gap, the step from the supercell's k-point to the true valence-band top and the permittivity weren't repeated. Our DFT code's orbitals weren't examined, so VASP's runs decide which states count."], "run_times": {"this_calculation": ["Our DFT code, HSE06 single point, 4 runs (96 atoms, 1 k-point): from 98 s (charged cell) to 4.8 min (spin-polarised, charged cell) on 16 vCPUs (AMD EPYC), summing to 13 min.", "pydefect, finite-size charge corrections, 2 runs: 2 to 3 s each on 4 vCPUs (AMD EPYC).", "Our DFT code, r²SCAN single point with band energies (12 atoms, 128 k-points, bands at 26 k-points): 20 s on 4 vCPUs (AMD EPYC).", "Together these used 3.4 vCPU-hours."]}}], "notes_on_the_results": {"notes": ["Charges from +1 to −1 were calculated, in a supercell of 96 atoms whose images lie 10.5 Å apart. There, at one mean-value k-point, away from Γ, VASP relaxed eleven defect structures with PBEsol, and then, with r²SCAN, the best at each charge that the defect held. A relaxation stops, often at its first step in the second functional, once it is predicted to gain under 4 meV more in the first or 8 meV in the second, and that gain is counted. One that runs out of steps may have up to 50 meV left. The size correction (after Kumagai and Oba) uses a static permittivity of 20 to 25 by axis. Of three sites it is on the one that is lowest at a charge of +1, by 0.00 and 0.01 eV in PBEsol. Its other charges were started only there, and on another site its levels may differ.", "VASP then ran HSE06 on three of the defect's structures and on the perfect cell, with the atoms held. Those are the states that were stable in r²SCAN or might become so, and the hybrid hasn't tested any other charge. The valence-band top is the perfect cell's highest level, moved by r²SCAN's step from its k-point to the true top, and the gap of 5.8 eV is HSE06's by our DFT code. These values leave out spin–orbit coupling, which narrows the ground state's gap by 0.03 eV.", "As the Fermi level rises through the gap, the defect's charge goes from +1 to 0, then −1. (+1/0) lies 3.60 eV above the valence-band top and 2.19 eV below the conduction-band bottom. (0/−1) lies 4.21 eV above the valence-band top and 1.57 eV below the conduction-band bottom.", "Counting from the valence-band top, the study from r²SCAN's energies, in the same gap, has (+1/0) at 3.75 eV; (0/−1) at 4.20 eV.", "At a charge of +1, it has 7 O at 1.93 to 2.23 Å, where Hf had 7 O at 2.03 to 2.24 Å. At a charge of 0, with one unpaired electron and 92% of the atoms' spin on one Nb, it has 7 O at 2.05 to 2.27 Å, where Hf had 7 O at 2.03 to 2.24 Å. At a charge of −1, with two unpaired electrons and 92% of the atoms' spin on one Nb, it has 7 O at 2.13 to 2.32 Å, where Hf had 7 O at 2.03 to 2.24 Å.", "HSE06 often makes so wide a gap too narrow, by a few tenths of an eV or, in the widest, by over 2 eV, so levels may lie further from one edge or both than is given, and one just inside the true gap may be missed."]}, "run_times": {"this_property": ["Our DFT code, r²SCAN single point (12 atoms, 90 k-points): 11 s on 4 vCPUs (AMD EPYC).", "Our DFT code, HSE06 single point with band energies (12 atoms, 36 k-points, bands at 2 k-points): 37 s on 16 vCPUs (AMD EPYC).", "Our DFT code, r²SCAN single point with band energies (12 atoms, 128 k-points, bands at 4 k-points): 13 s on 4 vCPUs (AMD EPYC).", "Our DFT code, r²SCAN DFPT Γ-point phonons, permittivity and Born charges with their ground state (12 atoms, 90 k-points, 90-point k-mesh for the density and further k-points of its own for the field's response): 76 s on 16 vCPUs (Intel Xeon).", "pydefect, finite-size charge corrections, 13 runs: 2 to 3 s each on 4 vCPUs (AMD EPYC), summing to 35 s.", "Its runs, timed or not, include those on the perfect crystal, and the semilocal search for the defect's structures."]}}